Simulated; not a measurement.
{"formula": "Mg2MnNi3", "space_group": "P6_3/mmc", "property": "relaxed structure and formation energy", "method": {"name": "r²SCAN", "program": "dft", "known_error": "On magnetic metals in our tests, it missed measured formation enthalpies by 0.08 eV per atom and volumes by 2% on average. Its competing phases and elements may have used any of our builds. Put on one zero, their energies agreed within 0.13 meV per atom in nine of ten, but about one magnetic run in fifty ended in another state."}, "notes": ["A learned potential took the relaxation's first steps, and DFT finished it. No distortion of lower symmetry was looked for, except any that an order of spins or orbitals brings, so the crystal may be unstable against one.", "The hull is built from a list of measured and predicted phases of these elements, in the same method. Most of those were relaxed by a learned potential and then loosely by DFT, which in a few left the potential's cell as it was.", "In our tests the cohesive energies of 22 transition metals missed by 0.4 eV per atom on average, and a compound carries its elements' errors in proportion.", "The states at the Fermi level are averaged over about 0.1 eV.", "The formation energy is relative to hcp Mg, antiferromagnetic δ-Mn (lower in r²SCAN than its usual form) and ferromagnetic fcc Ni.", "Our list of phases has no other structure of this formula, so none was compared.", "r²SCAN can give a metal moments that are too large, or that the real one lacks, and can choose the wrong order."], "structure": {"cell": {"a": 4.911, "c": 7.757}, "sites": [["Mg", "4f", "1/3", "2/3", 0.0673], ["Mn", "2a", 0, 0, 0], ["Ni", "6h", 0.8268, 0.6536, 0.25]], "relaxed_in": "r²SCAN", "before_relaxation": {"source": "a guess, made by putting other elements into another crystal's structure, and relaxing or resizing it with learned potentials", "space_group": "P6_3/mmc", "cell": {"a": 4.931, "c": 7.722}, "sites": [["Mg", "4f", "1/3", "2/3", 0.0679], ["Mn", "2a", 0, 0, 0], ["Ni", "6h", 0.8261, 0.6522, 0.25]]}}, "values": {"formation_energy_eV_per_atom": -0.198, "energy_above_hull_meV_per_atom": 0, "cohesive_energy_eV_per_atom": 3.63, "band_gap_eV": 0.0, "states_at_fermi_level_per_eV_per_atom": 0.44, "unenhanced_sommerfeld_coefficient_mJ_per_K2_per_mol_of_atoms": 1.03, "density_g_per_cm3": 5.73, "volume_Å3_per_atom": 13.5, "magnetic_order": "ferromagnetic", "kind_of_order_is_decided_in_this_method": true, "net_moment_μB_per_formula_unit": 4.0, "dimensions_of_bonding": 3, "is_polar": false, "nearest_neighbours_Å": {"Ni–Ni": 2.36, "Mn–Ni": 2.44, "Mg–Ni": 2.81}, "neighbours": {"Mg": "9 Ni (3 at 2.81 and 6 at 2.84 Å), 4 Mg (1 at 2.83 and 3 at 3.02 Å) and 3 Mn at 2.88 Å", "Mn": "6 Ni at 2.44 Å and 6 Mg at 2.88 Å [icosahedron]", "Ni": "4 Ni (2 at 2.36 and 2 at 2.55 Å), 2 Mn at 2.44 Å and 6 Mg (2 at 2.81 and 4 at 2.84 Å) [icosahedron]"}, "shortest_distances_of_other_pairs_Å": {"Mn–Mn": 3.88}, "lowest_mixture_of_other_formulas": [{"formula": "Mg2Ni", "space_group": "P6_222", "share_of_atoms": 0.333, "formation_energy_eV_per_atom": -0.123, "structure_is_from": "the Materials Project"}, {"formula": "MgNi2", "space_group": "P6_3/mmc", "share_of_atoms": 0.333, "formation_energy_eV_per_atom": -0.167, "structure_is_from": "the Materials Project"}, {"formula": "MnNi", "space_group": "Pm-3m", "share_of_atoms": 0.333, "formation_energy_eV_per_atom": -0.292, "structure_is_from": "the Materials Project"}], "energy_above_that_mixture_meV_per_atom": -4}, "notes_on_the_results": {"notes": ["The relaxed crystal is itself among the listed phases, one built by analogy with a form of Mg₂Ni₃Zn."]}, "run_times": {"relaxation_and_ground_state": ["The learned potential PET-OMat, first guess at the structure, which DFT may not use (12 atoms): 10 s on 4 vCPUs (AMD EPYC).", "r²SCAN single point, 6 runs (12 atoms, spin-polarised): from 7 s (75 k-points) to 16 s (8×8×8 k-mesh, light settings) on 4 vCPUs (AMD EPYC), summing to 80 s.", "r²SCAN single point, 8 runs (spin-polarised): from 14 s (24 atoms, 160 k-points, light settings) to 57 s (48 atoms, 80 k-points, light settings) on 16 vCPUs, summing to 4.5 min.", "r²SCAN relaxation, 3 runs (spin-polarised): from 12 s (12 atoms, 320 k-points, 6 steps) to 41 s (24 atoms, 192 k-points, 5 steps) on 16 vCPUs, summing to 86 s.", "r²SCAN single point with band energies (12 atoms, 700 k-points, bands at 138 k-points, spin-polarised): 21 s on 16 vCPUs (AMD EPYC).", "Together these used 1.8 vCPU-hours."]}}